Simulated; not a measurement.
{"material": "amorphous SiO₂/largely crystalline HfO₂ with an oxide layer of 50% In and 50% Li", "family": "dipole layers between amorphous silica and largely crystalline hafnia", "design": {"dopant": "Li", "codopant": "In", "share": 50}, "added_cations_1e14_per_cm2": {"In": 3.63, "Li": 3.63}, "method": "Learned potentials made this structure. NEP89 quenched the two films, and PET-MAD relaxed them, and then, with every mass set to 25 u, melted the middle of the stack at 5000 K, held it at 3200 K for 4.5 ps, cooled it to 1400 K in 9 ps and then to 100 K, and relaxed it. r²SCAN at 500 eV (PAW, Γ point, dipole correction) then relaxed it for up to 12 steps, towards 0.12 eV/Å. Atoms tagged 0 stayed where the potentials put them, and those tagged 2 moved as one body. The undoped stacks' and crystalline oxides' values were calculated beforehand in the DFT code, with the same PAW files. A threshold shift is the vacuum step of a blank, which is the same stack with a layer of HfO₂, less this stack's.", "check_against_measurements": "This method missed its check: for six elements, differences between mean shifts were 0.32 V off, where 0.25 was allowed and predicting no change gives 0.44. That supports a large change's direction, and not its size. The other quantities are unchecked. No measured shift was compared for In. No measured shift was compared for Li.", "limits": "There is no silicon channel, gate metal or fixed charge, and the layer was put at the interface by hand. The potentials have no explicit long-range electrostatics. PET-MAD's energies favour large dipoles more than r²SCAN's do, so it probably exaggerates differences between layers. The slab's free faces can set its gap. The melt's height is fixed by an assumed volume for each oxide, which the added thickness mostly repeats.", "note": "This is one small glass. Its step scatters from glass to glass by 0.6 to 1.2 V, depending on the layer, so only the mean of many is a prediction. A state's shares are as the DFT code divides it among the atoms, and another division would give other shares.", "zero_of_the_shifts": "The blank only adds HfO₂ to HfO₂, which should shift nothing, yet its vacuum step lies 0.26 ± 0.05 V from that of the stack with no layer, for an unknown cause. So the zero of these shifts is unsure by about that much, and those from the blank were mostly more negative than the measured ones.", "threshold_shift_of_all_cells_V": {"mean": -0.662, "standard_error": 0.074, "cells": 127, "mean_from_the_stack_with_no_layer": -0.394}, "r2SCAN": {"vacuum_step_hafnia_less_silica_eV": -0.756, "slab_gap_eV": 3.324, "highest_filled_state_shares": {"O": 0.95, "Si": 0.0, "Hf": 0.04, "Li": 0.0, "In": 0.0}, "lowest_empty_state_shares": {"O": 0.53, "Si": 0.02, "Hf": 0.13, "Li": 0.01, "In": 0.31}, "threshold_shift_V": -0.018, "largest_force_left_eV_per_angstrom": 0.118, "dopants": {"In": {"effective_coordination_number": 4.54, "oxygen_bond_angstrom": 2.127, "share_of_its_oxygens_on_Si": 0.35, "share_of_its_oxygens_on_Hf": 0.71}, "Li": {"effective_coordination_number": 3.89, "oxygen_bond_angstrom": 1.955, "share_of_its_oxygens_on_Si": 0.56, "share_of_its_oxygens_on_Hf": 0.62}}, "Si_O_Si_bridges": 42, "oxygens_on_one_Si": 12, "O_O_bonds": 0}, "structure_from_the_learned_potentials": {"cell_angstrom": [10.5, 10.5, 28.0], "elements": "O O O O O O Si O O O O Si O Si O O O O O O Si Si O O O Si O O Si Si O O Si O O O Si Si O O O Si O Si O Si O O O O O Si Si Si O O Si Si O Si O Si O Si O O O Si O O O Si O O O Hf O O O Hf Hf Hf O O O Hf Hf O O O O O O O O O O O Hf O O Hf O Hf O Hf O O Hf Hf O O Hf O O Hf Hf Hf O O O O O Hf Hf Hf O O O O O O Hf O O O Hf Hf O O Hf Hf O O O O O Li Li Li In In O O O Li O In In O", "tags": "1000110101101101010001000110101111010011010010111001100011011011001000101211222212112122121222211111122121122121211221122221211112122112111222121111111111111111", "positions_angstrom": [[0.015, 5.765, 12.509], [0.661, 9.747, 8.125], [6.392, 0.08, 5.86], [7.056, 6.276, 7.75], [9.612, 1.732, 11.857], [6.754, 4.467, 9.881], [3.548, 4.322, 8.372], [7.33, 1.786, 15.324], [1.014, 5.761, 5.502], [8.015, 9.832, 15.214], [4.372, 7.502, 11.011], [2.032, 4.522, 5.801], [2.406, 9.028, 10.399], [6.84, 9.489, 9.921], [0.21, 8.219, 6.007], [8.878, 2.121, 9.419], [8.786, 9.761, 6.85], [3.617, 5.502, 9.446], [6.623, 9.384, 8.274], [3.448, 2.837, 9.019], [7.683, 5.137, 8.681], [3.927, 9.052, 11.05], [4.848, 4.446, 7.403], [6.923, 8.059, 5.925], [3.56, 4.6, 5.149], [10.292, 6.278, 9.511], [4.898, 5.014, 11.658], [0.083, 6.417, 7.914], [1.609, 10.067, 9.415], [8.781, 2.547, 7.874], [7.19, 8.161, 10.79], [2.472, 5.869, 11.803], [3.431, 0.176, 13.801], [3.752, 9.613, 12.567], [0.452, 0.403, 5.747], [1.338, 3.48, 12.106], [10.4, 6.648, 6.303], [6.131, 1.59, 6.428], [0.703, 5.045, 10.052], [8.949, 7.874, 12.832], [1.228, 3.154, 5.352], [1.132, 4.967, 11.627], [7.602, 1.926, 6.987], [0.953, 1.858, 6.313], [0.008, 7.521, 10.593], [5.069, 4.354, 5.796], [8.739, 5.923, 9.628], [5.308, 9.867, 10.516], [6.714, 3.414, 12.468], [2.431, 1.623, 6.923], [10.278, 2.245, 7.367], [8.104, 0.707, 14.299], [9.458, 0.981, 10.447], [3.51, 1.493, 8.115], [5.62, 2.829, 5.476], [5.017, 1.381, 7.581], [7.41, 7.556, 12.293], [6.47, 4.699, 11.514], [8.871, 6.285, 5.817], [3.83, 5.984, 10.972], [0.484, 0.414, 10.233], [7.275, 6.494, 6.158], [7.286, 5.949, 12.145], [10.437, 7.388, 12.266], [2.263, 4.556, 7.413], [8.531, 4.134, 7.742], [8.147, 10.449, 10.27], [10.399, 9.663, 6.68], [6.222, 5.468, 5.403], [3.064, 0.186, 8.924], [1.035, 8.176, 13.112], [7.186, 9.444, 6.739], [9.619, 1.239, 14.413], [3.985, 10.134, 22.838], [4.748, 1.072, 13.829], [9.324, 2.804, 18.703], [9.222, 2.488, 20.837], [7.482, 7.694, 22.793], [7.488, 10.137, 22.841], [5.733, 3.736, 22.421], [5.504, 7.772, 18.713], [7.484, 1.077, 21.316], [0.577, 9.338, 15.807], [4.373, 4.115, 14.964], [3.983, 2.442, 22.788], [0.558, 2.199, 13.384], [3.988, 6.322, 21.315], [9.235, 10.458, 21.027], [5.584, 6.503, 17.112], [3.982, 4.885, 22.846], [2.253, 5.809, 17.123], [2.228, 2.482, 20.836], [0.488, 4.881, 22.851], [9.23, 7.736, 20.835], [5.737, 10.459, 21.024], [6.13, 9.151, 17.172], [9.103, 4.353, 16.994], [0.172, 6.727, 15.68], [2.271, 2.422, 18.732], [7.406, 1.194, 19.031], [5.996, 4.056, 17.086], [5.737, 8.987, 22.413], [5.73, 2.485, 20.833], [4.152, 5.105, 16.599], [7.483, 4.886, 22.85], [0.51, 4.883, 16.462], [0.475, 6.448, 19.224], [0.478, 2.439, 22.791], [9.232, 3.736, 22.425], [7.422, 0.312, 17.146], [5.736, 5.206, 21.031], [4.024, 1.321, 19.22], [7.485, 6.325, 21.321], [4.017, 6.465, 19.234], [9.277, 1.42, 17.208], [2.238, 8.984, 22.414], [0.488, 6.319, 21.318], [5.69, 2.675, 18.634], [7.552, 3.791, 18.977], [2.244, 7.731, 20.829], [7.477, 2.443, 22.794], [3.992, 7.692, 22.786], [9.236, 5.209, 21.039], [2.148, 7.329, 18.723], [3.984, 1.073, 21.313], [7.416, 5.384, 17.546], [0.412, 1.311, 19.223], [5.587, 1.285, 17.139], [9.011, 9.237, 17.525], [0.493, 7.69, 22.785], [3.741, 8.752, 18.247], [2.236, 5.204, 21.028], [9.236, 8.988, 22.419], [3.764, 3.646, 18.122], [7.294, 6.651, 19.096], [0.486, 10.131, 22.844], [9.286, 8.258, 15.76], [0.373, 10.449, 17.496], [2.13, 1.038, 17.238], [2.233, 10.456, 21.025], [0.484, 1.071, 21.318], [2.234, 3.735, 22.421], [3.849, 6.972, 15.293], [5.737, 7.734, 20.829], [7.833, 6.881, 16.011], [3.433, 9.75, 15.171], [6.373, 8.185, 13.38], [9.226, 2.643, 15.705], [9.763, 8.072, 19.089], [5.829, 10.125, 12.84], [5.721, 2.795, 14.265], [2.045, 7.975, 14.899], [7.35, 0.58, 12.939], [1.027, 8.993, 18.574], [0.527, 3.539, 15.007], [7.706, 2.006, 11.909], [0.701, 3.643, 18.184], [3.964, 10.48, 17.196], [5.824, 7.787, 15.355], [2.042, 0.951, 13.579]]}, "structure_after_r2SCAN": {"cell_angstrom": [10.5, 10.5, 28.0], "elements": "O O O O O O Si O O O O Si O Si O O O O O O Si Si O O O Si O O Si Si O O Si O O O Si Si O O O Si O Si O Si O O O O O Si Si Si O O Si Si O Si O Si O Si O O O Si O O O Si O O O Hf O O O Hf Hf Hf O O O Hf Hf O O O O O O O O O O O Hf O O Hf O Hf O Hf O O Hf Hf O O Hf O O Hf Hf Hf O O O O O Hf Hf Hf O O O O O O Hf O O O Hf Hf O O Hf Hf O O O O O Li Li Li In In O O O Li O In In O", "tags": "1000110101101101010001000110101111010011010010111001100011011011001000101211222212112122121222211111122121122121211221122221211112122112111222121111111111111111", "positions_angstrom": [[-0.08, 5.692, 12.395], [0.661, 9.747, 8.125], [6.392, 0.08, 5.86], [7.056, 6.276, 7.75], [9.528, 1.692, 11.744], [6.717, 4.413, 9.822], [3.548, 4.322, 8.372], [7.146, 1.589, 14.974], [1.014, 5.761, 5.502], [7.731, 9.639, 14.843], [4.39, 7.37, 10.981], [2.032, 4.522, 5.801], [2.441, 8.823, 10.159], [6.878, 9.401, 9.892], [0.21, 8.219, 6.007], [8.847, 2.032, 9.383], [8.786, 9.761, 6.85], [3.567, 5.495, 9.436], [6.623, 9.384, 8.274], [3.448, 2.837, 9.019], [7.683, 5.137, 8.681], [3.921, 8.9, 10.891], [4.848, 4.446, 7.403], [6.923, 8.059, 5.925], [3.56, 4.6, 5.149], [10.28, 6.227, 9.482], [4.826, 4.87, 11.62], [0.083, 6.417, 7.914], [1.633, 10.006, 9.384], [8.781, 2.547, 7.874], [7.216, 8.024, 10.675], [2.422, 5.77, 11.819], [3.298, -0.015, 13.599], [3.616, 9.481, 12.349], [0.452, 0.403, 5.747], [1.245, 3.376, 12.033], [10.4, 6.648, 6.303], [6.131, 1.59, 6.428], [0.712, 5.01, 10.001], [8.827, 7.738, 12.822], [1.228, 3.154, 5.352], [1.083, 4.875, 11.588], [7.602, 1.926, 6.987], [0.953, 1.858, 6.313], [-0.089, 7.509, 10.508], [5.069, 4.354, 5.796], [8.737, 5.855, 9.65], [5.326, 9.732, 10.462], [6.629, 3.285, 12.4], [2.431, 1.623, 6.923], [10.278, 2.245, 7.367], [7.94, 0.518, 13.962], [9.473, 0.877, 10.374], [3.51, 1.493, 8.115], [5.62, 2.829, 5.476], [5.017, 1.381, 7.581], [7.297, 7.425, 12.182], [6.398, 4.571, 11.457], [8.871, 6.285, 5.817], [3.777, 5.884, 10.982], [0.532, 0.341, 10.26], [7.275, 6.494, 6.158], [7.214, 5.823, 12.08], [10.321, 7.308, 12.147], [2.263, 4.556, 7.413], [8.531, 4.134, 7.742], [8.249, 10.279, 10.152], [10.399, 9.663, 6.68], [6.222, 5.468, 5.403], [3.064, 0.186, 8.924], [0.938, 8.133, 12.885], [7.186, 9.444, 6.739], [9.472, 0.975, 14.169], [3.581, 9.747, 22.383], [4.639, 0.839, 13.668], [8.934, 2.493, 18.305], [8.817, 2.101, 20.381], [7.077, 7.307, 22.337], [7.083, 9.75, 22.385], [5.328, 3.348, 21.965], [5.118, 7.403, 18.297], [7.08, 0.69, 20.86], [0.262, 9.024, 15.432], [3.858, 3.773, 14.526], [3.578, 2.054, 22.332], [0.445, 2.025, 13.245], [3.583, 5.935, 20.859], [8.83, 10.071, 20.571], [5.224, 6.144, 16.695], [3.578, 4.498, 22.391], [1.932, 5.553, 16.711], [1.823, 2.094, 20.38], [0.083, 4.494, 22.395], [8.825, 7.348, 20.38], [5.332, 10.072, 20.568], [5.795, 8.825, 16.828], [8.735, 4.037, 16.638], [-0.199, 6.459, 15.361], [1.88, 2.108, 18.29], [7.018, 0.851, 18.624], [5.655, 3.693, 16.491], [5.333, 8.6, 21.957], [5.326, 2.098, 20.377], [3.768, 4.792, 16.139], [7.078, 4.499, 22.395], [0.137, 4.68, 16.225], [0.072, 6.075, 18.706], [0.073, 2.052, 22.336], [8.827, 3.349, 21.97], [7.099, -0.012, 16.743], [5.332, 4.819, 20.575], [3.639, 0.954, 18.758], [7.08, 5.938, 20.865], [3.626, 6.109, 18.794], [8.92, 1.121, 16.844], [1.834, 8.597, 21.958], [0.084, 5.932, 20.862], [5.317, 2.35, 18.17], [7.103, 3.449, 18.52], [1.839, 7.344, 20.373], [7.073, 2.056, 22.338], [3.587, 7.305, 22.331], [8.831, 4.822, 20.583], [1.762, 7.024, 18.302], [3.58, 0.686, 20.858], [7.033, 5.049, 17.086], [0.045, 0.975, 18.795], [5.26, 0.977, 16.678], [8.653, 8.927, 17.093], [0.088, 7.303, 22.329], [3.36, 8.386, 17.789], [1.832, 4.816, 20.572], [8.831, 8.601, 21.963], [3.424, 3.313, 17.69], [6.904, 6.276, 18.663], [0.081, 9.744, 22.388], [8.94, 7.955, 15.287], [-0.012, 10.128, 17.099], [1.744, 0.738, 16.804], [1.828, 10.068, 20.569], [0.079, 0.684, 20.862], [1.829, 3.348, 21.965], [3.555, 6.66, 14.88], [5.333, 7.347, 20.373], [7.479, 6.588, 15.594], [3.255, 9.464, 14.896], [6.194, 8.068, 13.167], [8.939, 2.426, 15.377], [9.357, 7.702, 18.616], [5.682, 10.037, 12.614], [5.491, 2.628, 14.152], [1.813, 7.753, 14.672], [7.257, 0.406, 12.559], [0.641, 8.677, 18.194], [0.273, 3.331, 14.812], [7.607, 1.954, 11.678], [0.324, 3.349, 17.878], [3.612, 10.2, 16.887], [5.465, 7.559, 15.036], [1.933, 0.788, 13.411]]}, "run_times": ["melt and quench of 2 cells with the learned potential PET-MAD, 64 runs (160 atoms): 4,083 to 8,524 s each on 4 vCPUs (AMD EPYC).", "r²SCAN relaxation, 127 runs (160 atoms): 105 to 904 s each on 16 vCPUs (AMD EPYC, Intel Xeon).", "HSE06 single point, 4 runs (160 atoms): 442 to 1,433 s each on 16 vCPUs (AMD EPYC, Intel Xeon)."]}